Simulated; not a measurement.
{"formula": "NaAl11O17", "space_group": "P6_3/mmc", "property": "the elastic constants, and the bulk, shear and Young's moduli", "method": {"name": "small strains, starting from the crystal as relaxed in optB86b-vdW", "program": "VASP 6.6.1", "run_in": "optB86b-vdW", "as_run": ["VASP strained the relaxed crystal, in optB86b-vdW."], "in_general": "The cell is strained slightly along each independent direction, its atoms are relaxed, and the elastic constants are read from the stresses, in the ground state's own method and magnetic order. The moduli are Hill's means for a dense polycrystal at 0 K. They say how a perfect crystal gives at first, and nothing of when it yields or breaks. Our DFT code, VASP or ABINIT gives the forces and stresses, and our own scripts fit the constants to them. Outside our DFT code they also relax the atoms, and they correct VASP's stress for its cutoff.", "caveats": ["Real β-alumina has extra Na and O, disordered in its conducting planes. This is the ideal NaAl₁₁O₁₇."]}, "notes": ["VASP strained the relaxed crystal, in optB86b-vdW."], "values": {"bulk_modulus_in_GPa": 156, "shear_modulus_in_GPa": 69, "Young's_modulus_in_GPa": 181}, "structure": {"cell": {"a": 5.63, "c": 22.694}, "sites": [["Na", "2c", "1/3", "2/3", 0.25], ["Al", "2a", 0, 0, 0], ["Al", "4f", "1/3", "2/3", 0.5249], ["Al", "4f", "1/3", "2/3", 0.6754], ["Al", "12k", 0.1674, 0.3348, 0.1068], ["O", "2d", "1/3", "2/3", 0.75], ["O", "4e", 0, 0, 0.1418], ["O", "4f", "1/3", "2/3", 0.0554], ["O", "12k", 0.157, 0.314, 0.5499], ["O", "12k", 0.4966, 0.9932, 0.146]], "relaxed_in": "optB86b-vdW", "starting_structure": "a calculated one from the Materials Project"}, "notes_on_the_results": {"notes": ["Elastic constants in GPa (atoms relaxed under strains of about 1%, x along a and y in the plane of a and b): C₁₁ = 324, C₁₂ = 126, C₁₃ = 66.6, C₃₃ = 257, C₄₄ = 37.5.", "A polycrystal, by Hill's mean: bulk modulus 156 GPa, shear modulus 69.3 GPa, Young's modulus 181 GPa, Poisson's ratio 0.31."]}, "run_times": {"this_calculation": ["The learned potential PET-OMat, finite-difference Hessian to precondition DFT's relaxation, 5 runs (58 atoms): 13 to 39 s each on 4 vCPUs (AMD EPYC), summing to 2.2 min.", "VASP, optB86b-vdW relaxation in a fixed cell for the elastic constants, 5 runs (58 atoms, 50 k-points): from 4.5 min (1 step) to 89 min (17 steps) on 32 vCPUs, summing to 2.8 h.", "Together these used 90 vCPU-hours."]}}